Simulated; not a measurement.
{"formula": "Bi6MgO4(AsO4)4", "space_group": "P-1", "property": "refractive index and optical absorption", "method": {"name": "r²SCAN with spin–orbit coupling, by independent particles, with the shift that would give HSE06's gap without the coupling, and without excitons, local fields or phonons", "program": "dft", "known_error": "In our tests it missed 15 measured gaps of compounds of Tl, Pb or Bi by 0.4 eV on average, mostly too low, and eight refractive indices were 4% too high."}, "notes": ["Each transition is smeared by 0.1 eV, which limits how well an onset is placed.", "The remaining notes are on the crystal's structure and ground state.", "With spin–orbit coupling a gap in r²SCAN is usually too narrow, so it needn't be nearer the real one than the gap without."], "caution": "The crystal's structure or ground state is in some doubt; see the notes after the results.", "structure": {"cell": {"a": 7.011, "b": 7.746, "c": 9.523, "alpha": 105.96, "beta": 94.47, "gamma": 113.87}, "sites": [["Bi", "2i", 0.1948, 0.7, 0.675], ["Bi", "2i", 0.3505, 0.1369, 0.5223], ["Bi", "2i", 0.4244, 0.7895, 0.0723], ["Mg", "1a", 0, 0, 0], ["As", "2i", 0.0578, 0.2562, 0.7743], ["As", "2i", 0.3214, 0.3708, 0.241], ["O", "2i", 0.0707, 0.8175, 0.4057], ["O", "2i", 0.0744, 0.2039, 0.2445], ["O", "2i", 0.1003, 0.8432, 0.1145], ["O", "2i", 0.1638, 0.51, 0.8407], ["O", "2i", 0.2522, 0.1797, 0.7605], ["O", "2i", 0.3213, 0.2662, 0.0586], ["O", "2i", 0.335, 0.6022, 0.2929], ["O", "2i", 0.3494, 0.8984, 0.8891], ["O", "2i", 0.445, 0.9613, 0.6257], ["O", "2i", 0.4774, 0.6218, 0.6435]], "relaxed_in": "r²SCAN", "starting_structure": "a guess, made by putting other elements into another crystal's structure, and relaxing or resizing it with learned potentials"}, "values": {"refractive_index_at_long_wavelengths": 2.09, "electronic_permittivity": 4.39, "refractive_index_at_589_nm": 2.16, "refractive_index_at_589_nm_by_polarisation": {"at 23° from b": 2.13, "at 57° from a": 2.17, "at 33° from c": 2.18}, "birefringence_at_long_wavelengths": 0.048, "birefringence_at_589_nm": 0.056, "abbe_number": 23, "onset_of_direct_absorption_at_1_per_μm_eV": 4.39, "onset_above_band_gap_eV": 0.08, "onset_of_direct_absorption_at_10_per_μm_eV": 4.64, "direct_absorption_at_589_nm_per_μm": 0, "efficiency_of_an_ideal_solar_cell_0.5_μm_thick_by_direct_absorption_percent": 0.0}, "ground_state": {"method": "r²SCAN", "program": "dft", "energy_above_hull_meV_per_atom": 0, "magnetic_order": "none"}, "notes_on_the_results": {"notes": ["Every transition is moved up by 0.80 eV, which without the coupling would make the least direct gap 4.82 eV, as in HSE06. The coupling narrows r²SCAN's least direct gap by 0.44 eV, to 3.58 eV, which the shift makes 4.39 eV. It narrows r²SCAN's band gap by 0.41 eV, and the same change turns the 4.71 eV in HSE06 into 4.30 eV.", "The polarisations' onsets lie close together: their spread, from where one reaches 1 per μm to where all do, is 0.02 eV.", "Up to 11 eV, the mean ε₂, smoothed by 0.1 eV, has a peak of 5.3 at 5.7 eV.", "Without the coupling, by the same functional and shift, absorption would reach 1 per μm at 4.83 eV, which is 0.12 eV above its band gap of 4.71 eV; the spread between polarisations would be 0.10 eV; the index at 589 nm would be 2.11; the Abbe number would be 28.0; a film's efficiency would be 0.0%.", "The remaining notes are on the crystal's structure and ground state.", "The ground state's band edges weren't searched for again with spin–orbit coupling, so its gap with that may be too wide.", "Without spin–orbit coupling, a wide gap in r²SCAN of an oxide of Bi is typically within about 10% of the measured edge of absorption."]}, "run_times": {"this_property": ["r²SCAN single point (31 atoms, 24 k-points): 9 s on 16 vCPUs (AMD EPYC).", "HSE06 single point with band energies (31 atoms, 18 k-points, bands at 9 k-points): 38 s on 16 vCPUs (AMD EPYC).", "r²SCAN+SOC single point with band energies (31 atoms, 24 k-points, with a search for the band edges over many further k-points): 31 s on 16 vCPUs (AMD EPYC).", "r²SCAN+SOC single point with independent-particle optics (31 atoms, 36 k-points, 288-point k-mesh for the optics, 470 bands): 15 min on 16 vCPUs (AMD EPYC).", "r²SCAN single point with independent-particle optics, 2 runs (31 atoms, 235 bands): 59 s (48 k-points, k·p interpolation between the k-points) and 2.5 min (36 k-points, 288-point k-mesh for the optics) on 16 vCPUs (AMD EPYC).", "Together these used 5.3 vCPU-hours."]}}